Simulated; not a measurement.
{"title": "Cl₂ breaking the last Si–O back bond of (*O)SiF₃, on amorphous SiO₂ with 4.1 OH per nm² (after 2 HF), at site 1", "sort": "cleavage of the last back bond", "process": "chemical etching, by neutral molecules or atoms in a vacuum, with no ions, light or solvent", "equation": "(*O)SiF₃ + Cl₂(g) → *OCl + SiClF₃(g)", "notation": "A star marks an atom that is bound to the rest of the solid, a dot a dangling bond, and (g) one molecule or atom in the gas.", "surface": "amorphous SiO₂ with 4.1 OH per nm². On the reacting Si atom, F took the place of OH. The surface had already been through (*O)₃SiF + HF(g) → (*O)₂SiF₂ + *OH. Then came (*O)₂SiF₂ + HF(g) → (*O)SiF₃ + *OH. Each earlier step gave the lowest such product that a search found, whatever its barrier. The values are those of this slab's site 1 alone, and a glass's other sites can differ widely, even with the same formula.", "molecules": ["Cl₂, chlorine"], "series": [{"series": "A molecule breaks one of a surface atom's bonds (the proton's relay: none; the surface: amorphous SiO₂ with 4.1 OH per nm²; the site: 1; the bond: to *O (a back bond); the atom's end groups: F₃; the atom's bonds to the solid: 1; the earlier steps: 2 × HF)", "what_changes": "the etchant", "here": "Cl₂"}, {"series": "A molecule breaks one of a surface atom's bonds (the etchant: Cl₂; the proton's relay: none; the atom's end groups: F₃; the atom's bonds to the solid: 1; the earlier steps: 2 × HF; the kind of bond: one to the solid)", "what_changes": "the surface and its site", "here": "amorphous SiO₂ with 4.1 OH per nm²; site 1; (*O)SiF₃; bond to *O (a back bond)"}, {"series": "A molecule breaks one of a surface atom's bonds (the etchant: Cl₂; the proton's relay: none; the surface: amorphous SiO₂ with 4.1 OH per nm²; the site: 1; the atom's end groups at first: F; the kind of bond: one to the solid; the earlier steps' gas: HF)", "what_changes": "the number of earlier steps on that atom", "here": "2, (*O)SiF₃, bond to *O (a back bond)"}], "method": {"slab": "The slab was cut from a glass that the learned potential PET-MAD-S 1.6 quenched from the melt, and that r²SCAN+rVV10 relaxed to zero stress. Its lower part is held, and the cut bonds there are capped with H or OH. That potential chose which silanols to condense, and annealed the top, and r²SCAN+rVV10 then chose among several forms. For this record DFT relaxed all but the 34 held atoms of the slab's 104 (Si₂₉H₁₃O₅₉F₃), in a periodic cell of 12.05 by 12.04 Å at 91° (1.45 nm²) that is 25 Å high. The cell's sides and the held atoms' places were set beforehand, with our DFT code, another plane-wave PAW code.", "dft": "Plane-wave PAW DFT in VASP 6.6.1, with a cutoff of 500 eV, the Γ point alone, Gaussian smearing of 0.01 eV and a dipole correction. Each gas is one molecule in a box, at the same cutoff. The PAW datasets are VASP's Cl_h, F_GW_new, H_GW, O_GW_new and Si, whose projectors are applied in real space on slabs. Structures were converged on r²SCAN+rVV10's own forces, to 0.03 eV/Å unless a doubt says otherwise, by our optimiser, in which a learned potential only chooses the next point. Each energy is then a single point from a fresh start, with its total moment held at a whole number. Where a closed shell on a slab had orbitals that polarise easily, or a narrow gap, a start with opposed moments was tried too, and a triplet if that won, if the gap was narrow or, in r²SCAN+rVV10, if one atom had filled and empty levels close together. A molecule with a small gap was tried at other total moments. Other methods began from r²SCAN+rVV10's moments, and on a slab kept an open shell's total. The lowest state is given, and that search can miss a lower one. The values in HSE06-D3(BJ), rev-vdW-DF2 and RPBE are such single points on r²SCAN+rVV10's structures, and not those methods' own minima or saddles. RPBE has no dispersion term, so can put a state that dispersion binds, as it does a large adsorbed molecule, far too high. Short launches in RPBE start each run, seed its spins, and print the charges of r²SCAN+rVV10's orbitals, which they then hold still. Their energies and forces, of which VASP can warn, aren't used. HSE06's exact exchange is on VASP's coarser grid (PRECFOCK = Fast), which by an estimate puts about 1% of such cases off by 0.02 to 0.05 eV, or over 10% of a small value.", "search": "Paths were searched with the potential PET-MAD (PET-MAD-S 1.6, learned from r²SCAN without spin), with D3(BJ) added. From 1 choice of reacting atoms it relaxed 179 poses with the bonds half made, tried to climb from 34 of them to saddles, and drove the bonds from 16 other starts, and found 16 paths, repeats included. 3 of the lowest paths were then tried in DFT. The record gives one that runs downhill from the gas if there is one, and otherwise the lowest, preferring those without side reactions. Each saddle has a negative curvature in DFT, and was followed down on both sides. A lower path, or another reaction altogether, may exist. Any barrier between the gas and the path's start wasn't searched for in DFT. Beside those counts, a second search from 40 new starts, with another learned potential, offered DFT no further path. Paths that begin after some other reaction were refused. That was so for 1 of the first search's tries, so another reaction may come first. The lowest product was also sought by a second search, from new starts.", "clusters": "A value “on a cluster” is the slab's in HSE06-D3(BJ), plus the named method's less HSE06-D3(BJ)'s on H3Cl2F3OSi2, which is cut from each structure around the reacting atoms, with H on its 3 cut bonds. A gas is its own cluster. Those runs are PySCF's, all-electron and scalar-relativistic (X2C), with density fitting and no counterpoise correction. The functionals are in x2c-TZVPPall with added diffuse functions, and the VV10 and rVV10 terms are evaluated on densities that were converged without them. CCSD(T) is on restricted Hartree–Fock orbitals in x2c-TZVPPall, with a frozen core, and without the empty natural orbitals that MP2 and HSE06 hardly fill. MP2 adds those orbitals and the step to x2c-QZVPPall with diffuse functions, without extrapolating. Whatever the cluster leaves out, such as most of a molecule's binding by dispersion, stays the hybrid's. As a test of the cut, the change from r²SCAN+rVV10 to HSE06-D3(BJ) in the reaction energy differs by 0.02 eV between cluster and slab, or 1% of that value. In six steps of deposition, ωB97M-V's values on a cluster lay a mean 0.07 eV (6%) from its values on the whole slab in our DFT code, mostly binding more, and 0.19 eV (25%) for one adsorption.", "zero_point_terms": "They are harmonic, from the vibrations of 8 atoms at and around the reacting bonds, with all the others held. DFT's are from central differences of 0.03 Å, which soften the turning of an X–H, so that a free H₂'s or HF's reads up to about 200i cm⁻¹. "}, "known_errors": ["Where 17 saddles from the same search were set against experiments, mostly for small molecules on silicon and metals, r²SCAN+rVV10's energy from the gas was off by 0.38 eV on average (70% of their mean size), and too low in 16. Against seven measured activation energies of eliminations from silanes, halodisilanes and germanes in the gas, r²SCAN+rVV10 with zero-point terms was off by 0.18 eV on average (8%), and missed our mark on the changes between like reactions (0.28 eV off, or about 100% of their mean size). On those molecules ωB97M-V (7%) and CCSD(T) (5%) met our marks. The highest step of one atom's removal didn't predict the measured activation energies of eight whole etches of Si and SiO₂, and missed our mark. Three of those, all by halogens or their atoms, had a stage for which no path to a stable product was found, and the other five were off by 0.8 eV on average (about 80%). These checks, and any counts of repeated searches, are from calculations in our DFT code, another code. The quickest 26 of 28 steps that were searched afresh in both codes had the same sort of outcome, though in one a search found only a part of the path. Their r²SCAN+rVV10 barriers and other energies differed by a mean 0.018 eV (under 2%), and by at most 0.05 eV but for two reaction energies (0.13 and 0.28 eV), whose searches probably found different products. The other 2 weren't compared.", "In a random 44 steps with a whole barrier, a harder search from another seed moved that by a mean 0.04 eV (3%), and lowered no highest saddle by over 0.05 eV, but in two it found only a barrier 0.3 or 0.5 eV (5 or 48%) higher. Of eight with a partial or stray path, it lowered one by 1.05 eV (75% of those barriers' mean). Of 11 with no barrier, it gave a saddle in one. ", "Energies are electronic ones, extrapolated to no smearing, with no zero-point, thermal or entropy terms and no spin–orbit coupling. They hold for this slab and coverage, and the slab's size wasn't varied for this case.", "A surface that earlier steps prepared may not be in its lowest form. "], "doubts": ["In this step both of the molecule's halves form new bonds. A step in which one atom is taken and the rest escapes as a radical wasn't searched, and may be easier.", "This is one patch of 1.5 nm² of one glass, whose sites differ from each other and from other patches'. It has strained small rings, and hollows about 5 Å deep.", "Some of these results are doubtful; see the notes after them."], "reacting_bonds": {"mechanism_searched": "The reacting Si atom gains Cl, and the O atom from which it parts gains Cl.", "site_and_mechanism": "directly", "bonds_to_form": ["Si74–Cl105", "O78–Cl106"], "bonds_to_break": ["Cl105–Cl106", "Si74–O78"]}, "outcome": "One saddle was found on the path.", "values": [{"quantity": "barrier", "definition": "The energy of the saddle less that of the path's start.", "eV": null, "withheld_because": ["The single point of the saddle, whose energy is the one used, lies 0.54 eV below the run that made its structure, so the two are probably in different electronic states."]}, {"quantity": "saddle's energy from the gas", "definition": "The energy of the saddle less that of the reactants apart. It's negative where the saddle lies below the gas's level.", "eV": null, "withheld_because": ["The single point of the saddle, whose energy is the one used, lies 0.54 eV below the run that made its structure, so the two are probably in different electronic states."]}, {"quantity": "reverse barrier", "definition": "The energy of the saddle less that of the path's end.", "eV": null, "withheld_because": ["The single point of the saddle, whose energy is the one used, lies 0.54 eV below the run that made its structure, so the two are probably in different electronic states."]}, {"quantity": "largest rise", "definition": "Each method's own largest rise from one state to a later one, between the reactants and the products, among the states that it calculated. In r²SCAN+rVV10 it's from the path's start to the saddle.", "eV": null, "withheld_because": ["The single point of the saddle, whose energy is the one used, lies 0.54 eV below the run that made its structure, so the two are probably in different electronic states."]}, {"quantity": "adsorption energy", "definition": "The energy of the path's start less that of the reactants apart. It's negative where the gas binds, before it reacts. Only places near the reacting sites were searched.", "eV": {"r²SCAN+rVV10": -0.3, "CCSD(T) on a cluster": -0.25, "HSE06-D3(BJ)": -0.27, "rev-vdW-DF2": -0.27, "RPBE": 0.13, "ωB97M-V on a cluster": -0.27}, "agreement": "The slab's 3 methods with dispersion agree on the sign, and span 0.03 eV, or 10% of r²SCAN+rVV10's value. RPBE, without dispersion, has the opposite sign to r²SCAN+rVV10.", "zero_point_term_to_add_eV": {"r²SCAN+rVV10": 0.01}}, {"quantity": "reaction energy", "definition": "The energy of the products apart less that of the reactants apart. It's negative where the step releases energy. The surface after was relaxed from this path's end, and may not be in its lowest form.", "eV": {"r²SCAN+rVV10": 1.51, "CCSD(T) on a cluster": 1.59, "HSE06-D3(BJ)": 1.53, "rev-vdW-DF2": 1.4, "RPBE": 1.17, "ωB97M-V on a cluster": 1.54}, "agreement": "The slab's 3 methods with dispersion agree on the sign, and span 0.13 eV, or 9% of r²SCAN+rVV10's value. RPBE, without dispersion, has the same sign as r²SCAN+rVV10.", "zero_point_term_to_add_eV": {"r²SCAN+rVV10": -0.02}}, {"quantity": "reaction energy to the lowest product found", "definition": "The same equation's energy, to the lowest product of a separate search over sites and conformers, which a learned potential proposed and DFT relaxed. No path to that product was calculated. This case's series take this value. Its route or site: directly. In it O78 is bonded to Si71 and Cl106; Cl106 is bonded to O78.", "eV": {"r²SCAN+rVV10": 1.44, "HSE06-D3(BJ)": 1.44, "rev-vdW-DF2": 1.33, "RPBE": 1.14}, "agreement": "The slab's 3 methods with dispersion agree on the sign, and span 0.11 eV, or 8% of r²SCAN+rVV10's value. RPBE, without dispersion, has the same sign as r²SCAN+rVV10."}, {"quantity": "reaction energy before anything leaves", "definition": "The energy of the path's end less that of the reactants apart.", "eV": {"r²SCAN+rVV10": 1.26, "CCSD(T) on a cluster": 1.39, "HSE06-D3(BJ)": 1.35, "rev-vdW-DF2": 1.24, "RPBE": 1.7, "ωB97M-V on a cluster": 1.32}, "agreement": "The slab's 3 methods with dispersion agree on the sign, and span 0.11 eV, or 9% of r²SCAN+rVV10's value. RPBE, without dispersion, has the same sign as r²SCAN+rVV10.", "zero_point_term_to_add_eV": {"r²SCAN+rVV10": 0.01}}, {"quantity": "desorption energy of what leaves", "definition": "The energy of the products apart less that of the path's end. It includes the surface's relaxation afterwards, and no barrier to it was searched for.", "eV": {"r²SCAN+rVV10": 0.26, "CCSD(T) on a cluster": 0.2, "HSE06-D3(BJ)": 0.18, "rev-vdW-DF2": 0.16, "RPBE": -0.53, "ωB97M-V on a cluster": 0.22}, "agreement": "The slab's 3 methods with dispersion agree on the sign, and span 0.10 eV, or 38% of r²SCAN+rVV10's value. RPBE, without dispersion, has the opposite sign to r²SCAN+rVV10.", "zero_point_term_to_add_eV": {"r²SCAN+rVV10": -0.03}}], "notes": ["No rate is given, since the barrier or the vibrations that were calculated don't support one.", "CCSD(T) on a cluster gave no energy for the saddle. A closed shell or a doublet on the cluster can't stand for the slab's spin.", "ωB97M-V on a cluster gave no energy for the saddle. A closed shell or a doublet on the cluster can't stand for the slab's spin."], "states": {"about": "All of these are r²SCAN+rVV10's, unless a key names another method. An atom's number is its place in the cell, and a bonded neighbour is any atom within about 1.3 times the sum of the covalent radii, which at a saddle can be a mere contact. Energies count from the surface before the step, with any arriving gas far away. An imaginary wavenumber is from DFT's curvature along a direction that the optimiser's model gave, so its size is roughly a lower limit. An atom's moment is that within its Voronoi cell. A slab's gap and edges are those of the whole thin slab at its k-points, surface states and underside included, so they aren't the material's own. Where a molecule has no bound empty level, its LUMO is a state of its box. The dipole is the whole cell's, and is positive where its positive end is on top. Bader's charges are from VASP's smooth valence density, in basins that critic2 found, and in tests lay up to 0.23 e from those of our DFT code (about 6% of Si's, and 10% of H's). ", "in_order": [{"state": "the surface before the step", "is": "a minimum", "lengths_Å": {"Si74–O78": 1.6}, "bonded_neighbours_Å": {"Si74": "F100 1.56, F103 1.57, F101 1.57, O78 1.60", "O78": "Si74 1.60, Si71 1.63"}, "bader_charges_e": {"Si74": 3.29, "O78": -1.62}, "gap_eV": {"r²SCAN+rVV10": 6.43, "HSE06-D3(BJ)": 7.53}, "band_edges_from_the_vacuum_eV": {"r²SCAN+rVV10": {"highest_filled": -8.19, "lowest_empty": -1.76}, "HSE06-D3(BJ)": {"highest_filled": -9.13, "lowest_empty": -1.6}}, "dipole_e_Å": -0.34, "angles_deg": {"Si74–O78–Si71": 142}}, {"state": "the arriving gas", "is": "a molecule of Cl₂", "lengths_Å": {"Cl105–Cl106": 1.99}, "bonded_neighbours_Å": {"Cl105": "Cl106 1.99", "Cl106": "Cl105 1.99"}, "bader_charges_e": {"Cl105": 0.0, "Cl106": 0.0}, "homo_lumo_gap_eV": {"r²SCAN+rVV10": 3.5, "HSE06-D3(BJ)": 4.8}}, {"state": "the path's start", "is": "a minimum", "energy_eV": -0.3, "lengths_Å": {"Si74–Cl105": 3.68, "O78–Cl106": 3.69, "Cl105–Cl106": 2.0, "Si74–O78": 1.6}, "bonded_neighbours_Å": {"Si74": "F100 1.56, F101 1.57, F103 1.57, O78 1.60", "O78": "Si74 1.60, Si71 1.63", "Cl105": "Cl106 2.00", "Cl106": "Cl105 2.00"}, "bader_charges_e": {"Si74": 3.29, "O78": -1.62, "Cl105": -0.02, "Cl106": 0.01, "sum over the atoms from the gas": -0.01}, "gap_eV": {"r²SCAN+rVV10": 3.62, "HSE06-D3(BJ)": 4.94}, "dipole_e_Å": -0.37}, {"state": "the saddle", "is": "a saddle", "lengths_Å": {"Si74–Cl105": 2.23, "O78–Cl106": 2.16, "Cl105–Cl106": 2.64, "Si74–O78": 1.77}, "angles_deg": {"Cl106–Cl105–Si74": 83, "O78–Si74–Cl105": 84, "Cl105–Cl106–O78": 67, "Si74–O78–Cl106": 110}, "imaginary_wavenumber_per_cm": 342, "bonded_neighbours_Å": {"Si74": "F101 1.58, F100 1.59, F103 1.63, O78 1.77, Cl105 2.23", "O78": "Si71 1.70, Si74 1.77", "Cl105": "Si74 2.23", "Cl106": "none"}, "bader_charges_e": {"Si74": 3.24, "O78": -1.33, "Cl105": -0.34, "Cl106": 0.06}, "moments_muB": {"cell": 2.0, "Cl106": 1.04, "Cl105": 0.51, "O78": 0.38}, "gap_eV": {"r²SCAN+rVV10": 1.2, "HSE06-D3(BJ)": 2.31}, "dipole_e_Å": -0.49}, {"state": "the path's end", "is": "a minimum", "energy_eV": 1.26, "lengths_Å": {"Si74–Cl105": 1.99, "O78–Cl106": 1.7, "Cl105–Cl106": 3.61, "Si74–O78": 2.94}, "bonded_neighbours_Å": {"Si74": "F103 1.56, F101 1.57, F100 1.58, Cl105 1.99", "O78": "Si71 1.69, Cl106 1.70", "Cl105": "Si74 1.99", "Cl106": "O78 1.70"}, "bader_charges_e": {"Si74": 3.21, "O78": -1.03, "Cl105": -0.72, "Cl106": 0.21}, "gap_eV": {"r²SCAN+rVV10": 4.01, "HSE06-D3(BJ)": 5.51}, "dipole_e_Å": -0.21}, {"state": "the surface after the step", "is": "a minimum", "lengths_Å": {"O78–Cl106": 1.7}, "bonded_neighbours_Å": {"O78": "Si71 1.67, Cl106 1.70", "Cl106": "O78 1.70"}, "bader_charges_e": {"O78": -1.02, "Cl106": 0.2}, "gap_eV": {"r²SCAN+rVV10": 4.07, "HSE06-D3(BJ)": 5.55}, "band_edges_from_the_vacuum_eV": {"r²SCAN+rVV10": {"highest_filled": -7.52, "lowest_empty": -3.45}, "HSE06-D3(BJ)": {"highest_filled": -8.37, "lowest_empty": -2.82}}, "dipole_e_Å": -0.21}, {"state": "the leaving gas", "is": "a molecule of SiClF₃", "lengths_Å": {"Si74–Cl105": 2.0}, "bonded_neighbours_Å": {"Si74": "F103 1.57, F101 1.57, F100 1.57, Cl105 2.00", "Cl105": "Si74 2.00"}, "bader_charges_e": {"Si74": 3.22, "Cl105": -0.74}, "homo_lumo_gap_eV": {"r²SCAN+rVV10": 8.68, "HSE06-D3(BJ)": 9.21}}]}, "structures": {"about": "Positions in Å of the reacting groups and the atoms that hold them, with the vacuum along +z. The minima and saddles are r²SCAN+rVV10's. The slab is periodic in its plane, so two bonded atoms may be printed a cell apart.", "the path's start": "Si71 10.76 0.29 14.55; Si74 8.92 0.94 16.88; O78 9.53 0.17 15.61; F100 7.83 0.07 17.58; F101 10.06 1.23 17.92; F103 8.33 2.35 16.52; Cl105 10.30 -1.86 18.83; Cl106 11.17 -2.71 17.24", "the saddle": "Si71 10.77 0.27 14.54; Si74 8.80 1.16 16.83; O78 9.55 0.03 15.69; F100 7.48 1.86 17.38; F101 9.98 1.41 17.87; F103 9.11 2.33 15.74; Cl105 8.03 -0.70 17.78; Cl106 10.21 -1.74 16.74", "the path's end": "Si71 10.88 0.21 14.50; Si74 8.87 2.37 17.26; O78 9.72 0.02 15.71; F100 8.47 3.80 17.82; F101 10.35 2.10 17.68; F103 8.78 2.49 15.70; Cl105 7.63 1.02 18.04; Cl106 10.29 -1.10 16.85"}, "notes_on_the_results": {"doubts": ["The total spin changes between the path's start and the saddle. The crossing between the spin states wasn't calculated, and may lie higher or slow the step.", "The total spin changes between the saddle and the path's end. The crossing between the spin states wasn't calculated, and may lie higher or slow the step."]}, "run_times": ["search for the lowest product with the learned potential PET-MAD and D3(BJ), 3 runs (102 to 106 atoms): 302 to 700 s each on 16 vCPUs (AMD EPYC).", "relaxations with the learned potential PET-MAD and D3(BJ) (104 atoms): 685 s on 8 vCPUs (Intel Xeon).", "search for the step's paths with the learned potential PET-MAD and D3(BJ) (106 atoms): 6,486 s on 16 vCPUs (AMD EPYC).", "starts for a second search with the learned potential PET-MAD and D3(BJ) (106 atoms): 338 s on 8 vCPUs (Intel Xeon).", "searches for saddles and their ends with a learned potential, and not DFT (106 atoms): 244 s on one shared H100.", "first guesses at the step's saddles with the learned potential PET-MAD and D3(BJ) (106 atoms): 550 s on 16 vCPUs (AMD EPYC).", "relaxations with a learned potential, and not DFT (101 atoms): 8 s on one shared H100.", "checks of the proposed structures with the learned potential PET-MAD and D3(BJ) (106 atoms): 73 s on 8 vCPUs (AMD EPYC).", "single points of a molecule or a capped cluster in HSE06-D3(BJ), ωB97M-V, r²SCAN+rVV10, in a triple-zeta basis, in PySCF, 6 runs (2 to 11 atoms): 11 to 70 s each on 8 vCPUs (AMD EPYC, Intel Xeon).", "CCSD(T) of a molecule or a capped cluster in a triple-zeta basis, with MP2 in a quadruple-zeta one, in PySCF, 4 runs (2 to 9 atoms): 8 to 85 s each on 8 vCPUs (AMD EPYC, Intel Xeon).", "CCSD(T) of a molecule or a capped cluster in a triple-zeta basis, with MP2 in a quadruple-zeta one, in PySCF, 2 runs (11 atoms): 262 to 293 s each on 16 vCPUs (Intel Xeon)."]}